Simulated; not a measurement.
{"formula": "Li4HoSc3Se8", "space_group": "R-3m", "property": "band gap", "method": {"name": "HSE06, without phonons or spin–orbit coupling", "program": "our DFT code", "known_error": "In our tests on six semiconductors with 4f electrons in the core, HSE06's gap was narrower than the measured one, mostly an edge of absorption, by 0.35 eV on average and by up to 0.6."}, "notes": ["Whether the gap is direct is left open, since the calculated cell is nearly 4 copies of a smaller one, whose bands it folds together.", "Real 4f levels can lie within the gap, and absorb light below it.", "The remaining notes are on the crystal's structure and ground state.", "Ho is calculated as trivalent, with its 4f electrons held in the core, so their moment and levels are left out. Its PAW file is pslibrary's, regenerated with an added f projector that was set by agreement with VASP."], "structure": {"cell": {"a": 7.811, "c": 19.26}, "sites": [["Li", "3a", 0, 0, 0], ["Li", "9e", 0.5, 0, 0], ["Ho", "3b", 0, 0, 0.5], ["Sc", "9d", 0.5, 0, 0.5], ["Se", "6c", 0, 0, 0.2465], ["Se", "18h", 0.1619, 0.8381, 0.0851]], "relaxed_in": "r²SCAN", "starting_structure": "a calculated one from the Alexandria database"}, "values": {"band_gap_eV": 2.09, "gap_type": null, "least_direct_gap_eV": null}, "ground_state": {"method": "r²SCAN", "program": "our DFT code", "energy_above_hull_meV_per_atom": 6, "band_gap_eV": 1.58, "magnetic_order_without_4f_moments": "none"}, "run_times": {"this_property": ["Our DFT code, HSE06 single point with band energies (16 atoms, 3×3×3 k-mesh, bands at 2 k-points): 96 s on 16 vCPUs (Intel Xeon)."]}}